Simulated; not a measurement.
{"formula": "ZnAlAsSe", "space_group": "R3m", "property": "Seebeck coefficient against doping and temperature", "of": {"carriers": "electrons"}, "method": {"name": "Boltzmann equation at a constant relaxation time, on r²SCAN's bands with spin–orbit coupling", "program": "The DFT code and BoltzTraP2 26.3.1"}, "notes": ["BoltzTraP2 interpolated the bands from 199 k-points that symmetry leaves distinct, and misses further points near the edges by about 1 meV.", "Each mass is that of one parabolic band with as many electrons and the same conductivity or Seebeck coefficient.", "The values without an axis are for grains of all orientations side by side.", "While one sign of carrier conducts, the coefficient depends on how the relaxation time changes with energy, and not on its length. The second set of values has scattering in proportion to the density of states, which in doped crystals missed measurements by more, nearly always falling short, and sometimes had the wrong sign.", "Doping only moves the Fermi level in the static crystal's bands, which is crude at 10²¹ per cm³. Phonon drag and polarons are left out, and whether the crystal can be so doped or so heated isn't calculated.", "The remaining notes are on the crystal's structure and ground state.", "The gap in r²SCAN is typically 20 to 30% too narrow, by our tests."], "caution": "Some of these results are doubtful; see the notes after them.", "structure": {"cell": {"a": 4.011, "c": 19.629}, "sites": [["Zn", "3a", 0, 0, 0], ["Al", "3a", 0, 0, 0.496], ["As", "3a", 0, 0, 0.1234], ["Se", "3a", 0, 0, 0.6205]], "relaxed_in": "r²SCAN", "starting_structure": "a calculated one, made by putting other elements into a structure from the Materials Project or the Crystallography Open Database and relaxing it with the learned potential PET-OMat"}, "values": {"net_doping_per_cm3": [1e+18, 1e+19, 1e+20, 1e+21], "seebeck_coefficient_microvolt_per_K": {"300 K": [-250, -92, -42, null], "600 K": [-342, -162, -88, null], "900 K": [-415, -232, -138, null]}, "seebeck_coefficient_with_scattering_by_density_of_states_microvolt_per_K": {"300 K": [-200, -57, 39, null], "600 K": [-284, -108, 21, null], "900 K": [-337, -150, -3, null]}, "seebeck_coefficient_by_axis_microvolt_per_K": {"a": {"300 K": [-250, -92, -43, null], "600 K": [-342, -163, -90, null], "900 K": [-417, -234, -141, null]}, "c": {"300 K": [-249, -91, -39, null], "600 K": [-341, -161, -83, null], "900 K": [-412, -228, -131, null]}}, "conductivity_over_relaxation_time_1e18_per_ohm_m_s": {"300 K": [0.18, 1.7, 12, null], "600 K": [0.17, 1.6, 11, null], "900 K": [0.15, 1.4, 11, null]}, "conductivity_over_relaxation_time_by_axis_1e18_per_ohm_m_s": {"a": {"300 K": [0.18, 1.6, 12, null], "600 K": [0.16, 1.5, 11, null], "900 K": [0.15, 1.4, 11, null]}, "c": {"300 K": [0.2, 1.8, 12, null], "600 K": [0.18, 1.7, 12, null], "900 K": [0.16, 1.5, 11, null]}}, "fermi_level_above_the_conduction_band_bottom_eV": {"300 K": [0.0, 0.11, 0.4, null], "600 K": [-0.07, 0.08, 0.37, null], "900 K": [-0.17, 0.03, 0.32, null]}, "conductivity_mass_in_electron_masses": {"300 K": [0.15, 0.17, 0.23, null], "600 K": [0.17, 0.18, 0.25, null], "900 K": [0.19, 0.19, 0.26, null]}, "seebeck_mass_in_electron_masses": {"300 K": [0.15, 0.15, 0.3, null], "600 K": [0.15, 0.16, 0.33, null], "900 K": [0.18, 0.19, 0.39, null]}, "highest_power_factor_over_relaxation_time_1e10_W_per_m_K2_s": {"300 K": 5.6, "600 K": 19, "900 K": 42}, "doping_at_that_power_factor_per_cm3": {"300 K": 2e+20, "600 K": 3e+20, "900 K": 3e+20}, "seebeck_coefficient_at_that_power_factor_microvolt_per_K": {"300 K": -49, "600 K": -88, "900 K": -121}, "with_a_coefficient_of_at_least_100_microvolt_per_K": {"highest_power_factor_over_relaxation_time_1e10_W_per_m_K2_s": {"300 K": 1.5, "600 K": 4.6}, "doping_at_that_power_factor_per_cm3": {"300 K": 5e+18, "600 K": 3e+19}, "seebeck_coefficient_at_that_power_factor_microvolt_per_K": {"300 K": -136, "600 K": -100}}, "gap_of_these_bands_eV": 1.9}, "ground_state": {"method": "r²SCAN", "program": "dft", "energy_above_hull_meV_per_atom": 1, "magnetic_order": "none"}, "notes_on_the_results": {"notes": ["The bands have a gap of 1.90 eV, against a gap of 2.00 eV without spin–orbit coupling.", "Within 0.3 eV of their bottom, the conduction bands have minima at Γ (one valley).", "A null Seebeck coefficient at one doping is where the Fermi level would lie over 0.5 eV beyond the gap, which wasn't calculated.", "The highest power factor is sought among the dopings of 10¹⁷ to 10²¹ per cm³ that give the coefficient the carriers' own sign, and leave the Fermi level within 0.5 eV of the gap. At 300, 600 and 900 K it is still rising at one of those limits. At 300 and 600 K its coefficient is under 100 μV/K in size, so the carriers' own conduction of heat would leave a poor thermoelectric."], "on_the_method": {"known_error": "In our only tests with gaps over 1 eV in r²SCAN, on three oxides and TiCoSb, whose gaps reach 2.2 eV, it fell short of all 14 measured coefficients, typically by a third."}}, "run_times": {"this_property": ["r²SCAN+SOC single point with band energies, 3 runs (4 atoms, 108 k-points): from 14 s (bands at 12 k-points) to 20 s (bands at 58 k-points) on 4 vCPUs (AMD EPYC), summing to 49 s.", "r²SCAN+SOC single point with band energies (4 atoms, 108 k-points, bands at 103 k-points): 12 s on 16 vCPUs (AMD EPYC).", "BoltzTraP2, band interpolation and Boltzmann transport (4 atoms, 14 bands, 199 irreducible k-points): 18 s on 4 vCPUs (AMD EPYC).", "BoltzTraP2, band interpolation and search for valleys (4 atoms, 14 bands, 199 irreducible k-points): 15 s on 4 vCPUs (AMD EPYC).", "Together these used 8.7 vCPU-minutes."]}}